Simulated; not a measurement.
{"material": "Cr(110) on Y₂Si₂O₇(111) (thortveitite structure)", "family": "metal films on oxides and halides", "design": {"metal": "Cr(110)", "substrate": "Y2Si2O7(111)"}, "interface": "Cr(110) on Y₂Si₂O₇(111) (thortveitite structure)", "metal_structure": "bcc", "model": "A clean film on a clean face, at 0 K. It is strained to a common cell with at least six of its atoms to a layer, and never to a smaller one or a multiple of that, even where the two lattices match, so it usually meets the face at many different sites. The work of adhesion is the work to part them, or twice the metal's surface energy if that is less. The contact angle follows from it by the Young–Dupré equation.", "method": "r²SCAN+rVV10 with PAW at 450 eV, in our DFT code. The learned potential PET-MAD searched for the face's reconstruction and the film's placing, and DFT relaxed the lowest that it found, with the ceramic's lower half held and the film's outer layers rigid. There is no dipole correction. Each material's crystal and surface energy, and an insulator's band edges, were calculated once beforehand, and aren't among this design's timed runs.", "check_against_measurements": {"summary": "The work of adhesion was compared with published wetting, mostly read at second hand (Harding 1970, Ogino 1973, Li 1992, Gladkikh 2015, and others). Nearly all is of liquid drops, whose works were divided by 0.78, the median ratio of the liquids' measured tensions to the calculated surface energies. On 46 pairs, changes were 0.73 J/m² off, against 0.84 for predicting none, but changes of substrate alone were no better than predicting none, and Fe, Co and Ni on silica came out about 1 J/m² too low. So the least change is supported only for a change of metal. A single contact angle, fitted to all pairs, does better, at 0.60. Pairs that reacted in the laboratory were left out, though some are allowed here, such as Ti on MgO. The angle was not scored, and the height and the barrier are unchecked. Three pairs that were found later, on Y₂O₃ and BaTiO₃, were missed by 0.4 to 0.6 J/m², and leave those figures nearly as they are. Only 16 of the listed crystals were compared, so the rest are unchecked, as are films of Sb, Bi and compounds.", "properties": {"work of adhesion": {"bar": "missed, with an error in a change of 0.73 J/m² where at most 0.45 was allowed, and 73% of signs right where 80% were needed", "least_change_taken_as_resolved": "0.8 J/m²"}}, "failed": {"a work of adhesion's change between two substrates": "an error in a change of 0.68 J/m², against a bar of 0.45 and 0.60 for predicting no change"}}, "warnings": ["This method makes chromium far too magnetic, with 2.4 to 2.8 μB inside test films and a lattice constant of 2.945 Å in our DFT code, and 2.7 μB and 2.950 Å for the crystal in VASP, against a measured 0.62 μB and 2.884 Å (as quoted by Harris-Lee et al. 2021, arXiv:2103.02532). Held nonmagnetic, in cells of other strains, its surface energy was a quarter higher, and its work to part about 0.1 J/m² higher on three oxides and 1.0 higher on one nitride. So its values needn't be real chromium's.", "The pair was screened for reactions by a potential with no spin, which can miss this metal's."], "caution": "Some of these results are doubtful; see the notes after them.", "work_of_adhesion_J_per_m2": 1.72, "work_to_part_J_per_m2": 1.72, "work_to_part_before_sides_relax_J_per_m2": 3.65, "work_to_part_by_PET_MAD_J_per_m2": 1.63, "given_back_as_sides_relax_J_per_m2": {"film": 0.17, "ceramic": 1.77}, "contact_angle_degrees": 117, "metal_surface_energy_J_per_m2": 3.13, "ceramic_surface_energy_mean_of_both_faces_J_per_m2": 1.54, "first_layer_above_highest_ceramic_atom_angstrom": 1.24, "first_layer_to_nearest_ceramic_atom": {"Cr–O": {"least_angstrom": 1.93, "mean_angstrom": 2.45, "film_atoms": 22, "film_atoms_near_the_least": 13, "near_means_within_angstrom": 0.35}, "Cr–Y": {"least_angstrom": 2.87, "mean_angstrom": 3.48, "film_atoms": 22, "film_atoms_near_the_least": 6, "near_means_within_angstrom": 0.35}, "Cr–Si": {"least_angstrom": 2.52, "mean_angstrom": 3.39, "film_atoms": 22, "film_atoms_near_the_least": 5, "near_means_within_angstrom": 0.35}}, "in_the_top_angstrom_of_a_cell_of_the_bare_face": "3 O, 1 Y and 1 Si", "area_angstrom2": 131.2, "film_principal_strains": [0.0372, -0.0623], "angle_as_laid_between_film_shortest_in_plane_bond_and_face_shortest_repeat_degrees": 7.9, "k_mesh": [3, 2, 1], "electron_barrier_with_HSE06_edges_eV": 2.33, "ceramic_HSE06_gap_on_its_mesh_eV": 6.62, "barrier_range_over_the_middle_atoms_eV": 0.45, "barrier_definition": "The bulk's HSE06 conduction edge, lined up on the electrostatic potential at the slab's middle atoms, less the slab's r²SCAN+rVV10 Fermi level. The range is the span of those atoms' line-ups. That span is between single sites of a thin, relaxed slab, and isn't the mean's error. In 173 test designs the innermost atoms alone moved the mean by at most about 0.25 eV.", "bulk_HSE06_and_r2SCAN_edges_seconds_on_16_CPUs": 20, "crystals": ["Y₂Si₂O₇ is indexed in C2/m, with a = 6.875 Å, b = 8.963 Å, c = 4.717 Å, β = 101.7°, as DFT relaxed it. It started from the Crystallography Open Database's entry 2013549, which PET-MAD relaxed first."], "structure_relaxed_by_PET_MAD": {"cell_angstrom": [[4.769, 7.744, 0.0], [-12.176, 7.744, 0.0], [0.0, 0.0, 27.329]], "elements": ["O", "O", "O", "Y", "Y", "Y", "O", "O", "O", "Si", "Si", "Si", "O", "O", "O", "O", "O", "O", "O", "O", "O", "Si", "Si", "Si", "O", "O", "O", "Y", "Y", "Y", "O", "O", "O", "O", "O", "O", "Y", "Y", "Y", "O", "O", "O", "Si", "Si", "Si", "O", "O", "O", "O", "O", "O", "O", "O", "O", "Si", "Si", "Si", "O", "O", "O", "Y", "Y", "Y", "O", "O", "O", "O", "O", "O", "Y", "Y", "Y", "O", "O", "O", "Si", "Si", "Si", "O", "O", "O", "O", "O", "O", "O", "O", "O", "Si", "Si", "Si", "O", "O", "O", "Y", "Y", "Y", "O", "O", "O", "Cr", "Cr", "Cr", "Cr", "Cr", "Cr", "Cr", "Cr", "Cr", "Cr", "Cr", "Cr", "Cr", "Cr", "Cr", "Cr", "Cr", "Cr", "Cr", "Cr", "Cr", "Cr", "Cr", "Cr", "Cr", "Cr", "Cr", "Cr", "Cr", "Cr", "Cr", "Cr", "Cr", "Cr", "Cr", "Cr", "Cr", "Cr", "Cr", "Cr", "Cr", "Cr", "Cr", "Cr", "Cr", "Cr", "Cr", "Cr", "Cr", "Cr", "Cr", "Cr", "Cr", "Cr", "Cr", "Cr", "Cr", "Cr", "Cr", "Cr", "Cr", "Cr", "Cr", "Cr", "Cr", "Cr", "Cr", "Cr", "Cr", "Cr", "Cr", "Cr", "Cr", "Cr", "Cr", "Cr", "Cr", "Cr", "Cr", "Cr", "Cr", "Cr", "Cr", "Cr", "Cr", "Cr", "Cr", "Cr"], "positions_angstrom": [[-10.124, 7.568, 5.5], [1.172, 7.568, 5.5], [-4.476, 7.568, 5.5], [-4.784, 12.995, 6.072], [1.743, 5.251, 6.072], [-3.905, 5.251, 6.072], [-6.474, 11.721, 5.797], [0.054, 3.976, 5.797], [-5.594, 3.976, 5.797], [-3.348, 8.263, 6.473], [-8.996, 8.263, 6.473], [2.3, 8.263, 6.473], [-2.454, 6.92, 6.782], [-8.102, 6.92, 6.782], [3.194, 6.92, 6.782], [-2.076, 9.35, 6.3], [-7.724, 9.35, 6.3], [-1.197, 1.606, 6.3], [-3.368, 11.599, 6.63], [-9.016, 11.599, 6.63], [-2.489, 3.855, 6.63], [-1.887, 11.01, 6.777], [-7.535, 11.01, 6.777], [-1.007, 3.266, 6.777], [-4.32, 8.92, 7.596], [-9.968, 8.92, 7.596], [1.328, 8.92, 7.596], [-11.782, 7.64, 7.173], [-0.486, 7.64, 7.173], [-6.134, 7.64, 7.173], [-5.715, 13.765, 7.923], [0.812, 6.021, 7.923], [-4.836, 6.021, 7.923], [-6.959, 11.06, 8.317], [-0.431, 3.315, 8.317], [-1.31, 11.06, 8.317], [-5.102, 10.097, 9.202], [1.426, 2.353, 9.202], [0.546, 10.097, 9.202], [-1.005, 8.388, 9.217], [-6.653, 8.388, 9.217], [-0.126, 0.644, 9.217], [-5.063, 13.572, 9.404], [1.464, 5.828, 9.404], [-4.184, 5.828, 9.404], [-4.187, 12.198, 9.479], [2.34, 4.454, 9.479], [-3.308, 4.454, 9.479], [-8.867, 7.075, 9.834], [2.429, 7.075, 9.834], [-3.219, 7.075, 9.834], [-3.113, 9.699, 10.268], [-8.793, 9.676, 10.392], [-2.233, 1.893, 10.425], [-2.261, 8.313, 10.23], [-7.892, 8.306, 10.258], [3.429, 8.265, 10.272], [-6.273, 13.495, 10.515], [0.195, 5.709, 10.422], [-5.432, 5.74, 10.468], [-2.204, 11.788, 10.364], [-7.834, 11.831, 10.364], [-1.328, 4.012, 10.347], [-6.192, 10.544, 11.131], [0.439, 2.845, 11.167], [-0.453, 10.592, 11.184], [-1.709, 7.912, 11.7], [-7.349, 7.967, 11.756], [3.993, 7.839, 11.731], [-6.558, 14.297, 12.685], [-0.115, 6.523, 12.458], [-5.794, 6.601, 12.55], [-7.353, 4.954, 12.401], [-8.053, 12.591, 12.552], [-1.615, 4.827, 12.413], [-5.59, 10.33, 12.616], [0.818, 2.462, 12.684], [-4.809, 2.347, 12.658], [-4.698, 8.967, 12.607], [-10.685, 8.733, 12.782], [-4.1, 0.885, 12.633], [-4.938, 11.808, 12.962], [2.074, 3.407, 13.216], [-3.556, 3.285, 13.232], [-9.125, 6.587, 13.506], [1.924, 6.145, 13.061], [-3.735, 6.095, 13.068], [-8.499, 5.009, 13.588], [2.823, 4.88, 13.562], [-2.832, 4.787, 13.528], [-1.292, 10.082, 13.684], [-6.711, 10.111, 13.776], [-0.471, 2.585, 13.647], [-2.857, 8.307, 13.481], [-8.577, 8.908, 13.338], [-2.047, 0.938, 13.299], [-6.242, 5.802, 14.683], [4.018, 7.292, 14.602], [-1.189, 6.679, 14.566], [1.009, 8.361, 16.051], [-2.29, 5.512, 15.834], [-1.163, 10.116, 15.64], [-4.115, 7.688, 16.117], [-7.429, 4.804, 15.857], [-6.194, 9.479, 15.577], [-9.454, 6.676, 15.599], [-7.672, 11.813, 15.912], [-10.769, 9.003, 15.984], [-9.45, 13.945, 15.786], [-0.739, 3.021, 15.594], [-1.237, 0.86, 16.014], [0.272, 6.042, 15.838], [-2.946, 3.168, 15.768], [-1.558, 7.943, 16.015], [-4.793, 5.36, 15.868], [-3.384, 10.061, 16.028], [-6.57, 7.338, 15.853], [-5.042, 12.193, 15.891], [-8.474, 9.256, 16.132], [-6.904, 14.285, 15.867], [-10.023, 11.504, 15.811], [-2.165, 2.01, 17.824], [-0.658, 6.878, 17.818], [-3.937, 4.092, 17.743], [-2.447, 9.023, 17.886], [-5.73, 6.15, 17.801], [-4.242, 11.126, 17.819], [-7.507, 8.276, 17.878], [-6.006, 13.213, 17.804], [-9.304, 10.441, 17.826], [-7.806, 15.333, 17.853], [1.103, 4.777, 17.718], [1.864, 7.255, 17.817], [-1.412, 4.436, 17.738], [0.071, 9.387, 17.785], [-3.179, 6.548, 17.846], [-1.691, 11.473, 17.757], [-5.027, 8.653, 17.842], [-8.251, 5.84, 17.747], [-6.763, 10.752, 17.756], [-10.068, 7.904, 17.813], [-8.54, 12.884, 17.749], [-11.815, 10.084, 17.76], [0.96, 8.3, 19.746], [-2.315, 5.484, 19.746], [-0.82, 10.412, 19.746], [-4.095, 7.596, 19.746], [-7.369, 4.78, 19.746], [-5.875, 9.708, 19.746], [-9.15, 6.892, 19.746], [-7.655, 11.82, 19.746], [-10.93, 9.004, 19.746], [-9.436, 13.932, 19.746], [-0.534, 3.372, 19.746], [-1.282, 0.908, 19.747], [0.213, 5.836, 19.747], [-3.062, 3.02, 19.747], [-1.568, 7.948, 19.747], [-4.842, 5.132, 19.747], [-3.348, 10.06, 19.747], [-6.622, 7.244, 19.747], [-5.128, 12.172, 19.747], [-8.402, 9.356, 19.747], [-6.908, 14.284, 19.747], [-10.183, 11.468, 19.747], [-2.172, 1.964, 21.829], [-0.677, 6.892, 21.829], [-3.952, 4.076, 21.829], [-2.458, 9.004, 21.829], [-5.732, 6.188, 21.829], [-4.238, 11.116, 21.829], [-7.512, 8.3, 21.829], [-6.018, 13.228, 21.829], [-9.293, 10.412, 21.829], [-7.798, 15.34, 21.829], [1.103, 4.78, 21.829], [1.85, 7.244, 21.829], [-1.424, 4.428, 21.829], [0.07, 9.356, 21.829], [-3.205, 6.54, 21.829], [-1.71, 11.468, 21.829], [-4.985, 8.652, 21.829], [-8.259, 5.836, 21.829], [-6.765, 10.764, 21.829], [-10.04, 7.948, 21.829], [-8.545, 12.876, 21.829], [-11.82, 10.06, 21.829]]}, "structure_relaxed_by_DFT": {"cell_angstrom": [[4.769, 7.744, 0.0], [-12.176, 7.744, 0.0], [0.0, 0.0, 27.329]], "elements": ["O", "O", "O", "Y", "Y", "Y", "O", "O", "O", "Si", "Si", "Si", "O", "O", "O", "O", "O", "O", "O", "O", "O", "Si", "Si", "Si", "O", "O", "O", "Y", "Y", "Y", "O", "O", "O", "O", "O", "O", "Y", "Y", "Y", "O", "O", "O", "Si", "Si", "Si", "O", "O", "O", "O", "O", "O", "O", "O", "O", "Si", "Si", "Si", "O", "O", "O", "Y", "Y", "Y", "O", "O", "O", "O", "O", "O", "Y", "Y", "Y", "O", "O", "O", "Si", "Si", "Si", "O", "O", "O", "O", "O", "O", "O", "O", "O", "Si", "Si", "Si", "O", "O", "O", "Y", "Y", "Y", "O", "O", "O", "Cr", "Cr", "Cr", "Cr", "Cr", "Cr", "Cr", "Cr", "Cr", "Cr", "Cr", "Cr", "Cr", "Cr", "Cr", "Cr", "Cr", "Cr", "Cr", "Cr", "Cr", "Cr", "Cr", "Cr", "Cr", "Cr", "Cr", "Cr", "Cr", "Cr", "Cr", "Cr", "Cr", "Cr", "Cr", "Cr", "Cr", "Cr", "Cr", "Cr", "Cr", "Cr", "Cr", "Cr", "Cr", "Cr", "Cr", "Cr", "Cr", "Cr", "Cr", "Cr", "Cr", "Cr", "Cr", "Cr", "Cr", "Cr", "Cr", "Cr", "Cr", "Cr", "Cr", "Cr", "Cr", "Cr", "Cr", "Cr", "Cr", "Cr", "Cr", "Cr", "Cr", "Cr", "Cr", "Cr", "Cr", "Cr", "Cr", "Cr", "Cr", "Cr", "Cr", "Cr", "Cr", "Cr", "Cr", "Cr"], "positions_angstrom": [[-10.124, 7.568, 5.5], [1.172, 7.568, 5.5], [-4.476, 7.568, 5.5], [-4.784, 12.995, 6.072], [1.743, 5.251, 6.072], [-3.905, 5.251, 6.072], [-6.474, 11.721, 5.797], [0.054, 3.976, 5.797], [-5.594, 3.976, 5.797], [-3.348, 8.263, 6.473], [-8.996, 8.263, 6.473], [2.3, 8.263, 6.473], [-2.454, 6.92, 6.782], [-8.102, 6.92, 6.782], [3.194, 6.92, 6.782], [-2.076, 9.35, 6.3], [-7.724, 9.35, 6.3], [-1.197, 1.606, 6.3], [-3.368, 11.599, 6.63], [-9.016, 11.599, 6.63], [-2.489, 3.855, 6.63], [-1.887, 11.01, 6.777], [-7.535, 11.01, 6.777], [-1.007, 3.266, 6.777], [-4.32, 8.92, 7.596], [-9.968, 8.92, 7.596], [1.328, 8.92, 7.596], [-11.782, 7.64, 7.173], [-0.486, 7.64, 7.173], [-6.134, 7.64, 7.173], [-5.715, 13.765, 7.923], [0.812, 6.021, 7.923], [-4.836, 6.021, 7.923], [-6.959, 11.06, 8.317], [-0.431, 3.315, 8.317], [-1.31, 11.06, 8.317], [-5.102, 10.097, 9.202], [1.426, 2.353, 9.202], [0.546, 10.097, 9.202], [-1.005, 8.388, 9.217], [-6.653, 8.388, 9.217], [-0.126, 0.644, 9.217], [-5.063, 13.572, 9.404], [1.464, 5.828, 9.404], [-4.184, 5.828, 9.404], [-4.187, 12.198, 9.479], [2.34, 4.454, 9.479], [-3.308, 4.454, 9.479], [-8.867, 7.075, 9.834], [2.429, 7.075, 9.834], [-3.219, 7.075, 9.834], [-3.114, 9.696, 10.252], [-8.793, 9.674, 10.359], [-2.244, 1.893, 10.389], [-2.255, 8.312, 10.242], [-7.89, 8.308, 10.263], [3.428, 8.272, 10.267], [-6.283, 13.492, 10.497], [0.198, 5.703, 10.423], [-5.433, 5.736, 10.459], [-2.205, 11.786, 10.382], [-7.846, 11.827, 10.392], [-1.333, 4.02, 10.372], [-6.208, 10.519, 11.105], [0.377, 2.78, 11.127], [-0.484, 10.547, 11.156], [-1.707, 7.918, 11.711], [-7.358, 7.975, 11.765], [4.002, 7.843, 11.719], [-6.545, 14.28, 12.668], [-0.102, 6.522, 12.494], [-5.777, 6.602, 12.544], [-7.326, 4.962, 12.391], [-8.01, 12.592, 12.546], [-1.6, 4.844, 12.419], [-5.588, 10.337, 12.59], [0.833, 2.416, 12.63], [-4.791, 2.337, 12.633], [-4.685, 8.979, 12.597], [-10.654, 8.687, 12.724], [-4.066, 0.878, 12.624], [-4.916, 11.813, 12.883], [2.153, 3.361, 12.967], [-3.556, 3.324, 13.115], [-9.117, 6.547, 13.574], [1.966, 6.133, 13.01], [-3.721, 6.143, 13.092], [-8.474, 4.973, 13.582], [2.816, 4.824, 13.512], [-2.842, 4.795, 13.515], [-1.251, 10.059, 13.692], [-6.712, 10.134, 13.75], [-0.411, 2.515, 13.663], [-2.84, 8.358, 13.5], [-8.578, 8.936, 13.343], [-2.018, 0.865, 13.315], [-6.244, 5.812, 14.67], [4.095, 7.261, 14.595], [-1.192, 6.718, 14.575], [1.065, 8.361, 16.055], [-2.271, 5.518, 15.862], [-0.88, 10.329, 15.692], [-4.064, 7.7, 16.17], [-7.378, 4.762, 15.886], [-5.99, 9.633, 15.573], [-9.139, 6.888, 15.703], [-7.609, 11.807, 15.884], [-10.792, 9.048, 15.982], [-9.389, 13.912, 15.811], [-0.442, 3.314, 15.596], [-1.204, 0.858, 16.091], [0.248, 5.92, 15.881], [-3.043, 3.073, 15.883], [-1.483, 7.944, 16.1], [-4.783, 5.249, 15.877], [-3.36, 10.065, 16.072], [-6.517, 7.259, 15.924], [-5.078, 12.142, 15.962], [-8.396, 9.305, 16.182], [-6.843, 14.346, 15.984], [-10.124, 11.485, 15.919], [-2.133, 1.993, 18.055], [-0.647, 6.883, 18.072], [-3.913, 4.082, 17.99], [-2.409, 9.034, 18.11], [-5.713, 6.17, 18.051], [-4.203, 11.126, 18.055], [-7.482, 8.276, 18.084], [-5.977, 13.217, 18.032], [-9.27, 10.419, 18.079], [-7.763, 15.331, 18.089], [1.134, 4.779, 17.984], [1.88, 7.231, 18.046], [-1.38, 4.432, 17.968], [0.102, 9.382, 18.045], [-3.17, 6.529, 18.073], [-1.656, 11.481, 18.008], [-4.985, 8.66, 18.083], [-8.226, 5.838, 17.994], [-6.716, 10.761, 18.012], [-10.022, 7.92, 18.062], [-8.507, 12.876, 17.997], [-11.786, 10.082, 18.01], [0.989, 8.298, 20.137], [-2.285, 5.482, 20.137], [-0.791, 10.41, 20.137], [-4.065, 7.594, 20.137], [-7.34, 4.778, 20.137], [-5.846, 9.706, 20.137], [-9.12, 6.89, 20.137], [-7.626, 11.818, 20.137], [-10.9, 9.002, 20.137], [-9.406, 13.931, 20.137], [-0.505, 3.37, 20.137], [-1.252, 0.906, 20.137], [0.242, 5.834, 20.137], [-3.032, 3.018, 20.137], [-1.538, 7.946, 20.137], [-4.812, 5.13, 20.137], [-3.318, 10.058, 20.137], [-6.593, 7.242, 20.137], [-5.098, 12.17, 20.137], [-8.373, 9.354, 20.137], [-6.879, 14.283, 20.137], [-10.153, 11.466, 20.137], [-2.142, 1.962, 22.219], [-0.648, 6.89, 22.219], [-3.922, 4.074, 22.219], [-2.428, 9.002, 22.219], [-5.702, 6.186, 22.219], [-4.208, 11.114, 22.219], [-7.483, 8.298, 22.219], [-5.988, 13.227, 22.219], [-9.263, 10.41, 22.219], [-7.769, 15.339, 22.219], [1.132, 4.778, 22.219], [1.88, 7.242, 22.219], [-1.395, 4.426, 22.219], [0.099, 9.354, 22.219], [-3.175, 6.538, 22.219], [-1.681, 11.466, 22.219], [-4.955, 8.65, 22.219], [-8.23, 5.834, 22.219], [-6.736, 10.762, 22.219], [-10.01, 7.946, 22.219], [-8.516, 12.874, 22.219], [-11.79, 10.058, 22.219]]}, "notes_on_the_results": {"warnings": ["This interface has reacted: the film has pulled 3 O out of place, breaking each one's shortest bond to the ceramic. So these works are not those of an intact interface.", "The ceramic's top, from which the height is taken, is at its highest O, and 0.56 Å above the bare face's. Of the atoms in its outer 1 Å, 5 of 13 O have risen by 0.13 to 0.89 Å, 3 of 3 Si have risen by 0.41 to 0.48 Å, 6 of 13 O have sunk by 0.21 to 0.74 Å and 2 of 3 Y have sunk by 0.16 to 0.18 Å. The rest have kept their heights within 0.1 Å."]}, "run_times": ["search of a film's placings with PET-MAD (187 atoms): 413 s on 16 vCPUs (AMD EPYC).", "r²SCAN+rVV10 relaxation of a slab in our DFT code (187 atoms): 2,202 s on 60 vCPUs (Intel Xeon).", "r²SCAN+rVV10 relaxation of a slab in our DFT code, 6 runs (88 to 99 atoms): 71 to 2,048 s each on 16 vCPUs (AMD EPYC, Intel Xeon).", "r²SCAN+rVV10 levels of a slab in our DFT code (187 atoms): 194 s on 60 vCPUs (Intel Xeon)."]}